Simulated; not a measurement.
{"formula": "BaCaPd4Sn2", "space_group": "P-6m2", "property": "orbital make-up of the electronic states", "method": {"name": "r²SCAN, with Löwdin's projections of the states", "program": "our DFT code", "known_error": "In our tests on 61 crystals, our DFT code and VASP agreed within 0.05 eV on a centre and 1 point on a share nine times in ten, but another choice of orbitals often changes a share by 10 to 60% of itself, and typically moves a centre by 0.1 eV, or by 0.3 for an early metal's d and 0.7 for a metal's p."}, "notes": ["Our DFT code projects the states on free atoms' orbitals, made orthogonal by Löwdin's method, and our own script averages over energy, so counts and shares are approximate.", "A shell's centre is the mean energy of the middle 80% of its filled states, over all its element's atoms, and its marks are the means around their 10% and 90% points. Its count includes its share of the bonds, so a formally empty shell has one too.", "Energies are from the Fermi level, and states are counted down to −12 eV, or −17 for Ba 5p, Sn 5s and Sn 5p. A shell may have gaps between its marks, so its centre is a mean and needn't be a level. Weight in a distant band can pull a mark far out, and the centre too.", "Densities of states are of both spins, and are converged to about 5%, except beside narrow peaks and in dips. Those at the Fermi level are averaged over about 0.1 eV, so beside a steep edge they take in its tail.", "The rest of the states lies in shells that aren't named, such as most elements' outer s, or in no orbital, as between the atoms. Most metals' empty p shells aren't projected on, so their neighbours' counts and shares take in part of that weight.", "The empty d shells of Ba and Ca are projected on for the shares, and not for the counts.", "The d shells of Ba and Ca are wide enough to take in part of the neighbours' states, so their weight at the Fermi level can be too high.", "These states are calculated without spin–orbit coupling, which would split Ba 5p and Sn 5p."], "values": {"filled_shells": {"Ba 5p": {"electrons_per_atom": 6.0, "centre_eV": -13.81, "lower_mark_eV": -14.0, "upper_mark_eV": -13.6}, "Pd 4d": {"electrons_per_atom": 9.5, "centre_eV": -2.98, "lower_mark_eV": -4.4, "upper_mark_eV": -1.9}, "Sn 5s": {"electrons_per_atom": 1.5, "centre_eV": -7.74, "lower_mark_eV": -8.8, "upper_mark_eV": -2.3}, "Sn 5p": {"electrons_per_atom": 3.1, "centre_eV": -2.78, "lower_mark_eV": -5.0, "upper_mark_eV": -0.3}}, "states_at_the_fermi_level_per_eV_per_atom": 0.54, "mean_states_per_eV_per_atom_in_ranges_from_the_fermi_level": {"−1.5 to 0 eV": 0.42, "−0.3 to 0 eV": 0.55, "0 to 0.3 eV": 0.48, "0 to 1.5 eV": 0.5}, "shares_at_the_fermi_level_percent": {"Sn 5p": 40, "Pd 4d": 26, "Ba 5d": 11, "Ca 3d": 6, "Sn 5s": 2, "the rest": 15}, "states_at_the_fermi_level_per_eV_per_atom_of_its_element": {"Ba 5d": 0.46, "Ca 3d": 0.26, "Pd 4d": 0.29, "Sn 5s": 0.041, "Sn 5p": 0.86}}, "structure": {"cell": {"a": 4.604, "c": 10.27}, "sites": [["Ba", "1a", 0, 0, 0], ["Ca", "1d", "1/3", "2/3", 0.5], ["Pd", "2g", 0, 0, 0.3243], ["Pd", "2h", "1/3", "2/3", 0.2191], ["Sn", "2i", "2/3", "1/3", 0.2727]], "relaxed_in": "r²SCAN", "starting_structure": "a calculated one from the Open Quantum Materials Database"}, "ground_state": {"method": "r²SCAN", "program": "our DFT code", "energy_above_hull_meV_per_atom": 34, "magnetic_order": "none"}, "notes_on_the_results": {"notes": ["Within 1.5 eV of the Fermi level the density of states, per eV and atom and averaged over about 0.1 eV, is highest (0.67) at +1.35 eV. Within 1.5 eV of the Fermi level it is lowest (0.28) at −1.20 eV."]}, "run_times": {"this_property": ["Our DFT code, r²SCAN single point with density of states, 2 runs (8 atoms, 324 k-points, 2,023-point k-mesh for the density of states): 13 to 22 s each on 16 vCPUs (AMD EPYC).", "Of these, the runs added for the analysis of the shells (methods run: r²SCAN) used 5.9 vCPU-minutes.", "Of these, the runs added for the analysis of the Fermi level (methods run: r²SCAN) used 3.5 vCPU-minutes.", "A calculation may also rest on runs that weren't added for it."]}}